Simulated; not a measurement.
{"formula": "V5FeRu6", "space_group": "Cmmm", "property": "plasma frequency and Fermi velocity", "method": {"name": "r²SCAN", "program": "The DFT code and BoltzTraP2 26.3.1", "known_error": "In our tests on 28 metals, its plasma frequencies missed the measured ones by 13% in the median and were mostly too high, most of all in the magnets Fe and FeSn, at 1.7 and 2.6 times the measured."}, "notes": ["BoltzTraP2 interpolated the bands from 10912 irreducible k-points. The sums over the Fermi surface are at 300 K, without spin–orbit coupling. The plasma frequency is Drude's, unscreened. All electrons are taken to have one mean free path λ, which isn't calculated. Correlations that make electrons heavier are left out.", "These are the figures of the magnetic order that is given, and can change much with that order.", "The remaining notes are on the crystal's structure and ground state.", "r²SCAN puts the magnetic metals Cr, Fe and Co too low in energy beside many of their compounds, so one that has been made can seem unstable, most of all where that element is among its competing phases.", "r²SCAN can give a metal moments that are too large, or that the real one lacks, and can choose the wrong order."], "caution": "The crystal's structure or ground state is in some doubt; see the notes after the results.", "structure": {"cell": {"a": 4.228, "b": 12.679, "c": 5.98}, "sites": [["V", "2a", 0, 0, 0], ["V", "4i", 0, 0.3335, 0], ["V", "4j", 0, 0.338, 0.5], ["Fe", "2d", 0, 0, 0.5], ["Ru", "4l", 0, 0.5, 0.2478], ["Ru", "8n", 0, 0.1691, 0.2515]], "relaxed_in": "r²SCAN", "starting_structure": "a calculated one from the Alexandria database"}, "values": {"plasma_frequency_eV": 4.33, "rms_fermi_velocity_1e5_m_per_s": 3.29, "resistivity_times_mean_free_path_1e-16_ohm_m2": 9.44, "lowest_plasma_frequency_eV": 4.25, "highest_plasma_frequency_eV": 4.44, "resistivity_times_mean_free_path_along_best_axis_1e-16_ohm_m2": 8.76, "resistivity_times_mean_free_path_along_worst_axis_1e-16_ohm_m2": 10.2, "spin_polarisation_of_current_percent": -50}, "ground_state": {"method": "r²SCAN", "program": "dft", "energy_above_hull_meV_per_atom": 14, "magnetic_order": "ferrimagnetic", "kind_of_order_is_decided_in_this_method": false}, "notes_on_the_results": {"notes": ["The plasma frequency is 4.44 eV along a, 4.31 along c and 4.25 along b, with a root mean square of 4.33.", "The resistivity times λ is 8.76 × 10⁻¹⁶ Ω m² along a, 9.47 along c and 10.2 along b, with a harmonic mean of 9.44.", "The mean plasma frequency is 2.16 eV for the majority spin and 3.76 eV for the minority spin, which add in squares. In these sums the two spins have 0.13 and 0.76 states per eV and atom, with root-mean-square velocities of 4.35 and 3.08 × 10⁵ m/s. With one relaxation time, the current's spin polarisation is 50%, in favour of the minority spin.", "The remaining notes are on the crystal's structure and ground state.", "The magnetic order is undecided, since the lowest states are too close to rank with confidence."]}, "run_times": {"this_property": ["r²SCAN single point with band energies, 48 runs (12 atoms, 576 k-points, spin-polarised): from 27 s (bands at 99 k-points) to 97 s (bands at 320 k-points) on 16 vCPUs, summing to 34 min.", "BoltzTraP2, band interpolation and Boltzmann transport, 4 runs (12 atoms, 23 bands): from 7 s (99 irreducible k-points) to 22 s (1,530 irreducible k-points) on 4 vCPUs (AMD EPYC), summing to 47 s.", "BoltzTraP2, band interpolation and Boltzmann transport, 2 runs (12 atoms, 23 bands): 61 s (4,048 irreducible k-points) and 7.2 min (10,912 irreducible k-points) on 32 vCPUs (Intel Xeon).", "Together these used 13 vCPU-hours."]}}